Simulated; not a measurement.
{"formula": "Co2N", "space_group": "Pbcn", "property": "orbital make-up of the electronic states", "method": {"name": "r²SCAN, with Löwdin's projections of the states", "program": "our DFT code", "known_error": "In our tests on 61 crystals, our DFT code and VASP agreed within 0.05 eV on a centre and 1 point on a share nine times in ten, but another choice of orbitals often changes a share by 10 to 60% of itself, and typically moves a centre by 0.1 eV, or by 0.3 for an early metal's d and 0.7 for a metal's p."}, "notes": ["Our DFT code projects the states on free atoms' orbitals, made orthogonal by Löwdin's method, and our own script averages over energy, so counts and shares are approximate.", "A shell's centre is the mean energy of the middle 80% of its filled states, over all its element's atoms, and its marks are the means around their 10% and 90% points. Its count includes its share of the bonds, so a formally empty shell has one too.", "What a shell has below the lowest energy that is counted, as in the 2s bands of N, O and F, is left out, so its count can be short.", "Energies are from the Fermi level, and states are counted down to −12 eV. A shell may have gaps between its marks, so its centre is a mean and needn't be a level. Weight in a distant band can pull a mark far out, and the centre too.", "Densities of states are of both spins, and are converged to about 5%, except beside narrow peaks and in dips. Those at the Fermi level are averaged over about 0.1 eV, so beside a steep edge they take in its tail.", "The rest of the states lies in shells that aren't named, such as most elements' outer s, or in no orbital, as between the atoms. Most metals' empty p shells aren't projected on, so their neighbours' counts and shares take in part of that weight.", "The remaining notes are on the crystal's structure and ground state.", "r²SCAN can give a metal moments that are too large, or that the real one lacks, and can choose the wrong order.", "r²SCAN puts the magnetic metals Cr, Fe and Co too low in energy beside many of their compounds, so this crystal's energy above the hull may be too high."], "caution": "The crystal's structure or ground state is in some doubt; see the notes after the results.", "structure": {"cell": {"a": 4.224, "b": 5.346, "c": 4.86}, "sites": [["Co", "8d", 0.2449, 0.1173, 0.0815], ["N", "4c", 0, 0.8589, 0.25]], "relaxed_in": "r²SCAN", "starting_structure": "a guess, made by putting other elements into another crystal's structure, and relaxing or resizing it with learned potentials"}, "values": {"filled_shells": {"Co 3d": {"electrons_per_atom": 7.7, "centre_eV": -2.28, "lower_mark_eV": -5.6, "upper_mark_eV": -0.6}, "N 2p": {"electrons_per_atom": 4.2, "centre_eV": -7.17, "lower_mark_eV": -8.5, "upper_mark_eV": -4.1}}, "states_at_the_fermi_level_per_eV_per_atom": 0.75, "mean_states_per_eV_per_atom_in_ranges_from_the_fermi_level": {"−1.5 to 0 eV": 1.28, "−0.3 to 0 eV": 0.72, "0 to 0.3 eV": 0.75, "0 to 1.5 eV": 0.75}, "shares_at_the_fermi_level_percent": {"Co 3d": 88, "N 2p": 8, "the rest": 4}, "states_at_the_fermi_level_per_eV_per_atom_of_its_element": {"Co 3d": 0.99, "N 2p": 0.18}}, "ground_state": {"method": "r²SCAN", "program": "our DFT code", "energy_above_hull_meV_per_atom": 204, "magnetic_order": "antiferromagnetic"}, "notes_on_the_results": {"notes": ["Within 1.5 eV of the Fermi level the density of states, per eV and atom and averaged over about 0.1 eV, is highest (1.74) at −1.40 eV. It stays above half of that from −2.78 to −0.23 eV, which reaches beyond those 1.5 eV. Within 1.5 eV of the Fermi level it is lowest (0.45) at +0.45 eV.", "The remaining notes are on the crystal's structure and ground state.", "Another structure of this formula, a measured one (COD 1528414) in space group Pnnm, lies 7 meV per atom below the crystal."]}, "run_times": {"this_property": ["Our DFT code, r²SCAN single point with density of states (12 atoms, 441 k-points, 2,688-point k-mesh for the density of states, spin-polarised): 2.5 min on 16 vCPUs (Intel Xeon)."]}}